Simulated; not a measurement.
{"formula": "Tl2Cd2(SO4)3", "space_group": "P2_13", "property": "relaxed structure and ground state", "method": {"name": "SCAN", "program": "VASP 6.6.1", "in_general": "The crystal is relaxed with density functional theory in VASP, a plane-wave PAW code, using SCAN, a meta-GGA functional, with spin. DFT starts from a learned potential's guess (PET-MAD or PET-OMat) where that lies near the starting structure, and from the starting structure too where the guess goes far. A few collinear magnetic orders are tried wherever a moment survives, and the relaxation keeps the starting symmetry unless such an order lowers it. All this is at 0 K, for perfectly ordered crystals, without zero-point energy, spin–orbit coupling, a Hubbard U or long-range dispersion forces. VASP gives the energies, forces and stresses, and our own optimiser moves the atoms and the cell, with the stress corrected for the finite cutoff.", "caveats": ["Spin–orbit coupling, which is left out, may narrow this gap. In our tests on 202 insulators with thallium, pooled over methods from PBE and r²SCAN to hybrids and G₀W₀, it took 0.15 eV off the gap in the median, and up to 1.0."]}, "structure": {"cell": {"a": 10.368}, "sites": [["Tl", "4a", 0.054, 0.054, 0.054], ["Tl", "4a", 0.8185, 0.8185, 0.8185], ["Cd", "4a", 0.3305, 0.3305, 0.3305], ["Cd", "4a", 0.586, 0.586, 0.586], ["S", "12b", 0.0127, 0.2256, 0.376], ["O", "12b", 0.0056, 0.5922, 0.1727], ["O", "12b", 0.009, 0.0686, 0.7475], ["O", "12b", 0.0277, 0.8171, 0.2244], ["O", "12b", 0.0874, 0.8514, 0.7458]], "relaxed_in": "SCAN", "starting_structure": "a measured one from the Crystallography Open Database", "before_relaxation": {"space_group": "P2_13", "cell": {"a": 10.421}, "sites": [["Tl", "4a", 0.0518, 0.0518, 0.0518], ["Tl", "4a", 0.8175, 0.8175, 0.8175], ["Cd", "4a", 0.3322, 0.3322, 0.3322], ["Cd", "4a", 0.5896, 0.5896, 0.5896], ["S", "12b", 0.0141, 0.2222, 0.3758], ["O", "12b", 0.0001, 0.5958, 0.1732], ["O", "12b", 0.0121, 0.061, 0.741], ["O", "12b", 0.038, 0.8161, 0.218], ["O", "12b", 0.0981, 0.8553, 0.747]]}}, "values": {"volume_Å3_per_atom": 14.66, "density_g_per_cm3": 5.49, "formation_energy_eV_per_atom": -1.494, "band_gap_eV": 4.89, "least_direct_gap_eV": 4.98, "magnetic_order": "none"}, "measured": ["Measured at 295 K: a = 10.421 Å (Guelylah et al., Acta Crystallographica C, 1996; COD 2005699). The relaxed volume is 1.5% smaller. In the measured cell, the relaxed fractional coordinates put every atom within 0.13 Å of its measured place. One S atom's 4 nearest O in the measured crystal lie at a mean of 1.43 Å, and in the relaxed one the same atoms lie at a mean of 1.48 Å. Either the calculation or the measurement may be at fault, since published coordinates are often much less sure than the cell."], "notes_on_the_results": {"notes": ["Relaxed Tl₂Cd₂(SO₄)₃: space group P2_13, 76 atoms in the primitive cell, 14.66 Å³ per atom, 5.49 g/cm³", "Neighbours: Tl1 has 9 O (3 at 2.93, 3 at 3.04 and 3 at 3.22 Å) [3 more O at 3.67 Å]. Tl2 has 15 O at 2.91 to 3.37 Å. Cd1 and Cd2 have 6 O at 2.25 to 2.29 Å [CdO₆ octahedron, angles 81 to 99°]. S has 4 O (2 at 1.47 and 2 at 1.48 Å). O1 has 1 S at 1.48 Å, 1 Cd at 2.26 Å (S–O–Cd 125°) and 2 Tl at 2.93 and 3.37 Å. O2 has 1 S at 1.48 Å, 1 Cd at 2.27 Å (S–O–Cd 150°) and 3 Tl (2 at 3.22 and 1 at 3.34 Å). O3 has 1 S at 1.47 Å, 1 Cd at 2.29 Å (S–O–Cd 165°) and 2 Tl at 3.04 and 3.36 Å. O4 has 1 S at 1.47 Å, 1 Cd at 2.25 Å (S–O–Cd 139°) and 1 Tl at 2.91 Å. The shortest Tl–S distance is 3.52 Å and Tl–Cd 3.95 Å.", "Formation energy: −1.494 eV per atom, from hcp Tl (space group P6_3/mmc), hcp Cd (space group P6_3/mmc), orthorhombic S₈ (space group Fddd) and O₂ molecules.", "Magnetism: no moments survive from a start with parallel spins.", "Band gap (SCAN): 4.89 eV, indirect, from a point near k = (0.11, 0.11, 0.11) to R. The least direct gap is 4.98 eV, at a point near k = (0.33, 0.33, 0.33). Spin–orbit coupling, which is left out, may narrow this gap. In our tests on 202 insulators with thallium, pooled over methods from PBE and r²SCAN to hybrids and G₀W₀, it took 0.15 eV off the gap in the median, and up to 1.0. Here k is in the reciprocal axes of the conventional cell."]}, "run_times": {"this_calculation": ["The learned potential PET-MAD, first guess at the structure, which DFT may not use (76 atoms): 19 s on 4 vCPUs (AMD EPYC).", "VASP, SCAN single point (76 atoms, 4 k-points, spin-polarised, light settings): 15 min on 16 vCPUs (AMD EPYC).", "The learned potential PET-OMat, finite-difference Hessian to precondition DFT's relaxation, 2 runs (76 atoms): 14 to 15 s each on 4 vCPUs.", "VASP, SCAN relaxation, 2 runs (76 atoms): 82 min (3×3×3 k-mesh, 5 steps) and 1.9 h (4 k-points, 13 steps) on 16 vCPUs (AMD EPYC).", "VASP, SCAN single point with band energies (76 atoms, 3×3×3 k-mesh, bands at 36 k-points): 85 min on 16 vCPUs (AMD EPYC).", "Together these used 79 vCPU-hours."]}}